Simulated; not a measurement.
{"formula": "NiPd2F9", "space_group": "P321", "property": "orbital make-up of the electronic states", "method": {"name": "r²SCAN+U (U = 2.4 eV on Ni), with Löwdin's projections of the states", "program": "our DFT code", "known_error": "In our tests on eleven compounds of Cr to Ni, VASP's U, which acts on other orbitals than our DFT code's, gave the d states 1 to 9 points more of the valence edge, in one made the lowest empty state another band's, and moved the d states' centre up by up to 0.4 eV and the anion's p down by up to 0.6 in the five where those were compared, while another choice of orbitals often changes a share by 10 to 60% of itself."}, "notes": ["Our DFT code projects the states on free atoms' orbitals, made orthogonal by Löwdin's method, and our own script averages over energy, so counts and shares are approximate.", "A shell's centre is the mean energy of the middle 80% of its filled states, over all its element's atoms, and its marks are the means around their 10% and 90% points. Its count includes its share of the bonds, so a formally empty shell has one too.", "What a shell has below the lowest energy that is counted, as in the 2s bands of N, O and F, is left out, so its count can be short.", "Energies are from the valence-band top, and states are counted down to −12 eV. A shell may have gaps between its marks, so its centre is a mean and needn't be a level. Weight in a distant band can pull a mark far out, and the centre too.", "The U lowers the filled states of the shell that it acts on and raises the empty ones, so these figures depend on its size.", "The shares of the highest filled and the lowest empty state are means over any states that are degenerate with them. Those within 0.3 eV can differ, since a flatter band nearby can outweigh that state.", "The rest of the states lies in shells that aren't named, such as most elements' outer s, or in no orbital, as between the atoms. Most metals' empty p shells aren't projected on, so their neighbours' counts and shares take in part of that weight.", "The remaining notes are on the crystal's structure and ground state.", "r²SCAN+U can choose the wrong magnetic order, or give one to a crystal that really has none."], "caution": "The crystal's structure or ground state is in some doubt; see the notes after the results.", "structure": {"cell": {"a": 5.001, "c": 7.136}, "sites": [["Ni", "1a", 0, 0, 0], ["Pd", "2d", "1/3", "2/3", 0.3355], ["F", "3f", 0.6404, 0, 0.5], ["F", "6g", 0.0436, 0.3317, 0.1761]], "relaxed_in": "r²SCAN+U (U = 2.4 eV on Ni)", "starting_structure": "a calculated one, made by putting other elements into a structure from the Materials Project or the Crystallography Open Database and relaxing it with the learned potential PET-OMat"}, "values": {"filled_shells": {"Ni 3d": {"electrons_per_atom": 8.0, "centre_eV": -3.55, "lower_mark_eV": -6.4, "upper_mark_eV": -1.9}, "Pd 4d": {"electrons_per_atom": 7.7, "centre_eV": -4.04, "lower_mark_eV": -7.3, "upper_mark_eV": -1.5}, "F 2p": {"electrons_per_atom": 5.6, "centre_eV": -4.36, "lower_mark_eV": -6.9, "upper_mark_eV": -2.1}}, "shares_within_0.3_eV_of_the_valence_band_top_percent": {"Pd 4d": 50, "F 2p": 40, "Ni 3d": 4, "the rest": 6}, "shares_within_0.3_eV_of_the_conduction_band_bottom_percent": {"Pd 4d": 52, "F 2p": 39, "Ni 3d": 4, "the rest": 6}, "shares_of_the_highest_filled_state_percent": {"Pd 4d": 53, "F 2p": 40, "Ni 3d": 1, "the rest": 6}, "shares_of_the_lowest_empty_state_percent": {"Pd 4d": 54, "F 2p": 37, "Ni 3d": 4, "the rest": 6}, "other_spins_edge_below_the_valence_band_top_eV": 1.32, "other_spins_edge_above_the_conduction_band_bottom_eV": 0.22, "top_and_bottom_have_opposite_spins": false}, "ground_state": {"method": "r²SCAN+U", "program": "our DFT code", "energy_above_hull_meV_per_atom": 85, "magnetic_order": "ferrimagnetic"}, "notes_on_the_results": {"notes": ["The remaining notes are on the crystal's structure and ground state.", "A distortion to a lower symmetry strains the crystal by up to 1.4% and shifts atoms by up to 0.07 Å, which is averaged out in the structure that is given.", "The electrons with a U may settle in several states, and this is the lowest that a search found in this cell.", "The crystal has moments on Pd, which has no U, and in our tests on such compounds so narrow a gap in r²SCAN+U was typically a seventh of HSE06's."]}, "run_times": {"this_property": ["Our DFT code, r²SCAN+U single point with density of states (24 atoms, 96 k-points, 616-point k-mesh for the density of states, spin-polarised): 5.4 min on 16 vCPUs (AMD EPYC)."]}}